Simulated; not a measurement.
{"formula": "GaN", "space_group": "P6_3mc", "property": "an insulator's quasiparticle gap, as photoemission measures it", "method": {"name": "G₀W₀, starting from the crystal as relaxed in r²SCAN", "program": "dft", "settings": {"start": "PBE"}, "as_run": ["G₀W₀ from PBE, by the DFT code, on the structure that r²SCAN relaxed in the DFT code, with the screening's full dependence on frequency and without spin–orbit coupling or phonons."], "by_quantity": ["band gap, least direct gap: G₀W₀ from PBE"], "in_general": "One step of many-body perturbation theory corrects a starting functional's band edges for screened exchange and correlation. Excitons, phonons and spin–orbit coupling, which usually lower absorption edges, are left out. Started from r²SCAN it averaged 0.1 eV above 24 simple solids' measured gaps, and started from HSE06 0.3, scattering by 0.2. From r²SCAN, shallow filled d levels left gaps too narrow, by 1.4 eV in CuCl and 0.5 in ZnO, probably partly because our basis is incomplete. The DFT code calculates the quasiparticle levels. Our own scripts extrapolate them in plane waves and k-points, interpolate the corrections onto the crystal's denser bands, and for heavy atoms may estimate spin–orbit coupling from its effect in r²SCAN.", "caveats": ["One step of GW depends on its start. From PBE it usually leaves gaps too narrow, most with shallow filled d levels, or where it more than doubles PBE's gap."]}, "notes": ["G₀W₀ from PBE, by the DFT code, on the structure that r²SCAN relaxed in the DFT code, with the screening's full dependence on frequency and without spin–orbit coupling or phonons."], "values": {"band_gap_by_G₀W₀_from_PBE_in_eV": 3.27, "least_direct_gap_by_G₀W₀_from_PBE_in_eV": 3.27, "excess_of_the_least_direct_gap_over_the_band_gap_by_G₀W₀_from_PBE_in_eV": 0}, "structure": {"cell": {"a": 3.183, "c": 5.183}, "sites": [["Ga", "2b", "1/3", "2/3", 0], ["N", "2b", "1/3", "2/3", 0.3769]], "relaxed_in": "r²SCAN", "starting_structure": "a calculated one from the Materials Project"}, "notes_on_the_results": {"notes": ["Band gap by G₀W₀: 3.27 eV, direct, at Γ.", "In PBE, G₀W₀'s two edge states lie 1.94 eV apart. With bare exact exchange in place of PBE's exchange and correlation they would lie 9.8 eV apart, so screening takes back 6.6 eV. The quasiparticles' weights Z are 0.77 at the top and 0.81 at the bottom.", "Convergence: 144 k-points, with the screening and the empty bands cut off at 100 eV, give an unconverged 3.06 eV. Extrapolating the mesh, from 75 and 144 points, changes that by +0.04 eV. Extrapolating the basis, by runs with harder PAW files and cutoffs of up to 400 eV on a coarser mesh, and by a remainder that is fitted to higher cutoffs in small cells, changes it by +0.18 eV. The numerical error is about ±0.07 eV, mostly from the basis.", "Spin–orbit coupling changes r²SCAN's gap by under 0.02 eV."], "on_the_method": {"caveats": ["The numerical error is about ±0.07 eV, mostly from the basis."], "uncertainty_of_the_calculation": {"band gap": "0.07 eV"}}}, "run_times": {"this_calculation": ["G₀W₀@PBE quasiparticle energies with their ground state, 6 runs (4 atoms): from 5 s (18 k-points, 121 bands, 100 eV screening cutoff) to 3.5 min (18 k-points, 852 bands, 400 eV screening cutoff) on 4 vCPUs, summing to 6.4 min.", "r²SCAN single point with band energies (4 atoms, 245 k-points, bands at 25 k-points): 7 s on 4 vCPUs (Intel Xeon).", "r²SCAN+SOC single point with band energies (4 atoms, 245 k-points, with a search for the band edges over many further k-points): 25 s on 4 vCPUs (Intel Xeon).", "Together these used 28 vCPU-minutes."]}}